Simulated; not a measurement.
{"formula": "Sc2Pt2Zn", "space_group": "Immm", "property": "orbital make-up of the electronic states", "method": {"name": "r²SCAN, with Löwdin's projections of the states", "program": "our DFT code", "known_error": "In our tests on 61 crystals, our DFT code and VASP agreed within 0.05 eV on a centre and 1 point on a share nine times in ten, but another choice of orbitals often changes a share by 10 to 60% of itself, and typically moves a centre by 0.1 eV, or by 0.3 for an early metal's d and 0.7 for a metal's p."}, "notes": ["Our DFT code projects the states on free atoms' orbitals, made orthogonal by Löwdin's method, and our own script averages over energy, so counts and shares are approximate.", "A shell's centre is the mean energy of the middle 80% of its filled states, over all its element's atoms, and its marks are the means around their 10% and 90% points. Its count includes its share of the bonds, so a formally empty shell has one too.", "In our tests against measurement (in arXiv:1505.05245 and arXiv:2007.11150), r²SCAN put the d states of Zn and Cd 1.6 to 3.2 eV too high.", "Energies are from the Fermi level, and states are counted down to −12 eV, or −17 for Sc 3d and Zn 3d. A shell may have gaps between its marks, so its centre is a mean and needn't be a level. Weight in a distant band can pull a mark far out, and the centre too.", "Densities of states are of both spins, and are converged to about 5%, except beside narrow peaks and in dips. Those at the Fermi level are averaged over about 0.1 eV, so beside a steep edge they take in its tail.", "The rest of the states lies in shells that aren't named, such as most elements' outer s, or in no orbital, as between the atoms. Most metals' empty p shells aren't projected on, so their neighbours' counts and shares take in part of that weight.", "The d shell of Sc is wide enough to take in part of the neighbours' states, so its weight in the filled states and at the Fermi level can be too high.", "These states are calculated without spin–orbit coupling, which would split Pt 5d."], "values": {"filled_shells": {"Sc 3d": {"electrons_per_atom": 1.8, "centre_eV": -2.55, "lower_mark_eV": -5.4, "upper_mark_eV": -0.2}, "Pt 5d": {"electrons_per_atom": 9.0, "centre_eV": -3.98, "lower_mark_eV": -5.5, "upper_mark_eV": -2.5}, "Zn 3d": {"electrons_per_atom": 10.0, "centre_eV": -7.48, "lower_mark_eV": -7.7, "upper_mark_eV": -6.8}}, "states_at_the_fermi_level_per_eV_per_atom": 0.68, "mean_states_per_eV_per_atom_in_ranges_from_the_fermi_level": {"−1.5 to 0 eV": 0.43, "−0.3 to 0 eV": 0.57, "0 to 0.3 eV": 0.65, "0 to 1.5 eV": 0.85}, "shares_at_the_fermi_level_percent": {"Sc 3d": 61, "Pt 5d": 8, "the rest": 32}, "states_at_the_fermi_level_per_eV_per_atom_of_its_element": {"Sc 3d": 1.03, "Pt 5d": 0.13, "Zn 3d": 0.011}}, "structure": {"cell": {"a": 4.233, "b": 5.548, "c": 7.665}, "sites": [["Sc", "4i", 0, 0, 0.3019], ["Pt", "4g", 0, 0.2626, 0], ["Zn", "2b", 0, 0.5, 0.5]], "relaxed_in": "r²SCAN", "starting_structure": "a calculated one from the Alexandria database"}, "ground_state": {"method": "r²SCAN", "program": "our DFT code", "energy_above_hull_meV_per_atom": 46, "magnetic_order": "none"}, "notes_on_the_results": {"notes": ["Within 1.5 eV of the Fermi level the density of states, per eV and atom and averaged over about 0.1 eV, is highest (1.21) at +1.45 eV. Within 1.5 eV of the Fermi level it is lowest (0.32) at the lower end of that range."]}, "run_times": {"this_property": ["Our DFT code, r²SCAN single point with density of states (5 atoms, 11×11×11 k-mesh, 20×20×20 k-mesh for the density of states): 26 s on 16 vCPUs (AMD EPYC)."]}}